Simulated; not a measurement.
{"formula": "NiAu2(CN)8·8H2O", "space_group": "P-1", "property": "orbital make-up of the electronic states", "method": {"name": "r²SCAN+rVV10, with Löwdin's projections of the states", "program": "our DFT code", "known_error": "In our tests on 61 crystals, our DFT code and VASP agreed within 0.05 eV on a centre and 1 point on a share nine times in ten, but another choice of orbitals often changes a share by 10 to 60% of itself, and typically moves a centre by 0.1 eV, or by 0.3 for an early metal's d and 0.7 for a metal's p."}, "notes": ["Our DFT code projects the states on free atoms' orbitals, made orthogonal by Löwdin's method, and our own script averages over energy, so counts and shares are approximate.", "A shell's centre is the mean energy of the middle 80% of its filled states, over all its element's atoms, and its marks are the means around their 10% and 90% points. Its count includes its share of the bonds, so a formally empty shell has one too.", "What a shell has below the lowest energy that is counted, as in the 2s bands of N, O and F, is left out, so its count can be short.", "Energies are from the valence-band top, and states are counted down to −12 eV. A shell may have gaps between its marks, so its centre is a mean and needn't be a level. Weight in a distant band can pull a mark far out, and the centre too.", "The shares of the highest filled and the lowest empty state are means over any states that are degenerate with them. Those within 0.3 eV can differ, since a flatter band nearby can outweigh that state.", "These states are calculated without spin–orbit coupling, which would split Au 5d.", "The remaining notes are on the crystal's structure and ground state.", "Without a U, the gap in r²SCAN+rVV10 of a compound with moments on an open d shell can be several times too narrow.", "r²SCAN+rVV10 can choose the wrong magnetic order, or give one to a crystal that really has none."], "caution": "Some of these results are doubtful; see the notes after them.", "values": {"filled_shells": {"Ni 3d": {"electrons_per_atom": 8.2, "centre_eV": -1.17, "lower_mark_eV": -4.6, "upper_mark_eV": -0.1}, "Au 5d": {"electrons_per_atom": 9.0, "centre_eV": -5.79, "lower_mark_eV": -9.7, "upper_mark_eV": -2.9}, "C 2p": {"electrons_per_atom": 2.6, "centre_eV": -4.18, "lower_mark_eV": -8.5, "upper_mark_eV": -2.5}, "O 2p": {"electrons_per_atom": 5.0, "centre_eV": -4.25, "lower_mark_eV": -7.9, "upper_mark_eV": -1.7}, "N 2p": {"electrons_per_atom": 3.6, "centre_eV": -3.46, "lower_mark_eV": -6.1, "upper_mark_eV": -2.5}, "H 1s": {"electrons_per_atom": 0.4, "centre_eV": -7.32, "lower_mark_eV": -8.1, "upper_mark_eV": -4.5}}, "shares_within_0.3_eV_of_the_valence_band_top_percent": {"Ni 3d": 64, "O 2p": 30, "N 2p": 2, "C 2p": 1, "the rest": 3}, "shares_within_0.3_eV_of_the_conduction_band_bottom_percent": {"Au 5d": 22, "C 2p": 19, "N 2p": 10, "Ni 3d": 6, "the rest": 43}, "shares_of_the_highest_filled_state_percent": {"Ni 3d": 82, "O 2p": 16, "C 2p": 1, "the rest": 1}, "shares_of_the_lowest_empty_state_percent": {"Au 5d": 21, "C 2p": 16, "Ni 3d": 10, "N 2p": 9, "H 1s": 1, "the rest": 43}, "other_spins_edge_below_the_valence_band_top_eV": 0.21, "other_spins_edge_above_the_conduction_band_bottom_eV": 0.12, "top_and_bottom_have_opposite_spins": false}, "structure": {"cell": {"a": 6.369, "b": 8.306, "c": 10.042, "alpha": 93.4, "beta": 105.9, "gamma": 99.17}, "sites": [["Ni", "1a", 0, 0, 0], ["Au", "1f", 0.5, 0, 0.5], ["Au", "1g", 0, 0.5, 0.5], ["C", "2i", -0.0103, 0.5755, 0.3144], ["C", "2i", 0.0995, 0.7302, 0.5902], ["C", "2i", 0.3162, 0.0037, 0.3047], ["C", "2i", 0.4516, 0.224, 0.5504], ["O", "2i", 0.0144, 0.2491, 0.0331], ["O", "2i", 0.2611, 0.0282, 0.9162], ["O", "2i", 0.3971, 0.445, 0.1645], ["O", "2i", 0.4156, 0.703, 1.0024], ["N", "2i", 0.0216, 0.3827, 0.7944], ["N", "2i", 0.1555, 0.8637, 0.6429], ["N", "2i", 0.2115, 0.0056, 0.1915], ["N", "2i", 0.4265, 0.3544, 0.5809], ["H", "2i", 0.0173, 0.2975, 0.9458], ["H", "2i", 0.1475, 0.3135, 0.1025], ["H", "2i", 0.2271, 0.9957, 0.8168], ["H", "2i", 0.2681, 0.7323, 0.9741], ["H", "2i", 0.3803, 0.126, 0.9416], ["H", "2i", 0.4042, 0.6173, 0.0649], ["H", "2i", 0.4716, 0.4919, 0.2602], ["H", "2i", 0.4982, 0.3896, 0.1272]], "relaxed_in": "r²SCAN+rVV10", "starting_structure": "a calculated one from the Materials Cloud three-dimensional crystals database, as copied in the data set Massive Atomic Diversity"}, "ground_state": {"method": "r²SCAN+rVV10", "program": "our DFT code", "energy_above_hull_meV_per_atom": 294, "magnetic_order": "ferromagnetic", "kind_of_order_is_decided_in_this_method": false}, "notes_on_the_results": {"notes": ["The rest of the states lies in shells that aren't named, such as most elements' outer s, or in no orbital, as between the atoms. At the conduction-band bottom it is so large that the named shells are a poor description. Most metals' empty p shells aren't projected on, so their neighbours' counts and shares take in part of that weight.", "The remaining notes are on the crystal's structure and ground state.", "The magnetic order is undecided, since the lowest states are too close to rank with confidence.", "The gap depends on the order: in r²SCAN+rVV10 and on the same k-points, another state, with opposed spins and no net moment, has a gap that is 0.05 eV wider."]}, "run_times": {"this_property": ["Our DFT code, r²SCAN+rVV10 single point with density of states (43 atoms, 36 k-points, 378-point k-mesh for the density of states, spin-polarised): 7.7 min on 16 vCPUs (Intel Xeon)."]}}